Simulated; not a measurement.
{"property": "migration barrier, by several methods", "host": "HfO2", "host_structure": "polar orthorhombic", "defect": "interstitial Li", "charge": 1, "unpaired_electrons": 0, "definition": "The highest point of the lowest path that was found on which the guest can travel without end in at least one direction, counted from the defect's lowest form (a form is a relaxed local minimum), at a fixed charge and spin. As for diffusion in equilibrium, the path needn't pass through that form, though a guest that starts there has to get out of it first. The guest may take a host atom's site while that atom stays beside it (within 3.3 Å for the lowest form, unless the path has a lower one, and about 4.7 Å on the way, or 0.3 Å more in the larger cell). It leaves out the energy to form the defect, and any trapping at others. That path is r²SCAN's, for travel along [0 0 1]. Only this charge was tried. It needn't be the stable one at a given Fermi level.", "in_every_method": "The structures are r²SCAN's, in fixed supercells on the host's r²SCAN lattice, and the other methods' values are at those. A method shares the doubts of those that it builds on. There is no zero-point, thermal or spin–orbit term, and the two functionals have no added dispersion term. The values are for supercells with no spin polarisation, and a state with opposite moments on two parts of the defect can be lower. A charged cell has a uniform background, and no correction, which would nearly cancel in a barrier.", "check_against_measurements": "The only measured barriers of interstitials in oxides were of H, Li and He in TiO₂, SnO₂ and In₂O₃. The methods agreed far better with each other than with those. The search can miss a lower form or path, which no later method would mend, and a measured barrier can include trapping or be along a harder direction.", "methods": [{"method": "r²SCAN", "program": "dft", "how": "Plane-wave PAW DFT, on the host's r²SCAN lattice, with the supercell fixed and all atoms free. Forms were relaxed from many starts and joined by climbing-image elastic bands, in r²SCAN at 420 eV, in 96 sites with one mean-value k-point. The search then went on from its low forms and hops in 288 sites with the Γ point. In all it took 89 relaxations and 46 bands in r²SCAN. r²SCAN's barrier is from single points on the deciding structures, at 520 eV with one mean-value k-point. Those runs were made earlier, and aren't among the times below.", "known_error": "It missed 5 measured barriers in oxides by 0.42 eV on average (at worst 1.16 too low).", "barrier_eV": 1.15}, {"method": "HSE06", "program": "dft", "how": "r²SCAN's value, plus the change from r²SCAN to HSE06 in self-consistent single points, in 96 sites at 520 eV with one mean-value k-point.", "known_error": "It missed 5 measured barriers in oxides by 0.44 eV on average (at worst 1.17 too low).", "barrier_eV": 1.17}, {"method": "RPA+ on r²SCAN's orbitals", "program": "dft", "how": "r²SCAN's value, plus the change from r²SCAN to exact exchange with random-phase correlation and a local short-range correction, evaluated once on r²SCAN's orbitals. That is for the whole cell of 96 sites at 500 eV, without the cores' correlation, at the one k-point (½, ½, 0).", "known_error": "It missed 5 measured barriers in oxides by 0.47 eV on average (at worst 1.16 too low). Another k-point moved its change by up to 0.24 eV in a test with a small gap, and by 0.03 or less in four others.", "barrier_eV": 1.15, "each_run_with_its_scf": ["32.5 minutes on 60 vCPUs, with 38 GiB", "62.6 minutes on 60 vCPUs, with 38 GiB"]}, {"method": "RPA+ on HSE06's orbitals", "program": "dft", "how": "HSE06's value, plus the change from HSE06 to exact exchange with random-phase correlation and a local short-range correction, evaluated once on HSE06's orbitals. That is for the whole cell of 96 sites at 500 eV, without the cores' correlation, at the one k-point (½, ½, 0).", "known_error": "It missed 5 measured barriers in oxides by 0.47 eV on average (at worst 1.16 too low). Other k-points moved its change by up to 0.05 eV in five hops in Si and Ge.", "barrier_eV": 1.16, "each_run_with_its_scf": ["77.8 minutes on 60 vCPUs, with 60 GiB", "74.2 minutes on 60 vCPUs, with 60 GiB"]}, {"method": "CCSD(T) embedded in RPA+", "program": "dft", "how": "The value in RPA+ on HSE06's orbitals, plus the change when coupled cluster with singles, doubles and perturbative triples replaces it for 42 electrons on and around 1 Li and 5 O, in the same cell and at the same k-point. It keeps about 8 to 11 virtual natural orbitals for each occupied one, with an MP2 correction for more. The rest of the crystal stays in RPA+.", "known_error": "It missed 5 measured barriers in oxides by 0.46 eV on average (at worst 1.13 too low). A larger region or more virtual orbitals moved it by up to 0.03 eV in five simple closed-shell hops.", "barrier_eV": 1.17, "each_run_with_its_scf_and_rpa": ["133.7 minutes on 60 vCPUs, with 60 GiB", "158.5 minutes on 60 vCPUs, with 60 GiB"]}], "warnings_in_those_runs": {"correlation_precision": "With these settings, the correlated method runs partly below double precision."}, "structures": {"about": "r²SCAN's places in the smaller cell, in Å, of the atoms near the change, at the minimum and then at the saddle, where like atoms are paired by nearness. The saddle needn't lie beside the minimum, so the arrows needn't show a single hop, and an atom's periodic image may be nearer to the guest than the place that is shown. A star marks CCSD(T)'s region.", "unit_cell_ang": [[5.246, 0.0, 0.0], [0.0, 5.03, 0.0], [0.0, 0.0, 5.059]], "supercell_ang": [[10.493, 0.0, 0.0], [5.246, 10.061, 0.0], [5.246, 0.0, 10.118]], "atoms": ["Li* 0.00 0.00 0.00 → -0.28 0.36 -1.09", "O* -1.28 1.31 -0.75 → -1.43 1.45 -0.64", "O* 1.35 0.73 -0.85 → 1.33 0.73 -0.80", "O* -0.58 -1.26 -1.33 → -0.59 -1.28 -1.44", "O* -0.83 -1.27 1.15 → -0.82 -1.28 1.12", "O* -0.05 1.31 1.63 → -0.06 1.40 1.74", "Hf 0.81 -0.34 -2.68 → 0.93 -0.45 -2.85", "O -0.08 1.36 -3.34 → -0.08 1.31 -3.21", "Hf -2.38 -0.35 -0.11 → -2.37 -0.34 -0.01", "Hf 0.48 2.49 -0.12 → 0.48 2.49 -0.05", "Hf 0.81 -0.32 2.52 → 0.79 -0.31 2.41", "O 1.78 -1.65 1.16 → 1.82 -1.68 1.12", "Hf 0.45 -2.73 -0.09 → 0.44 -2.67 -0.12", "O 2.01 -1.68 -1.36 → 2.01 -1.67 -1.43", "Hf -1.83 2.33 -2.62 → -1.86 2.36 -2.61", "Hf 3.08 -0.32 -0.09 → 3.06 -0.32 -0.12", "O 2.55 0.67 1.74 → 2.55 0.67 1.73", "O -2.70 0.64 -3.30 → -2.69 0.64 -3.31"]}, "run_times": ["r²SCAN single point, in the DFT code, 2 runs (97 atoms): 16 to 17 s each on 16 vCPUs (AMD EPYC).", "HSE06 single point, in the DFT code, 2 runs (97 atoms): 78 to 105 s each on 16 vCPUs (AMD EPYC).", "RPA+ single point on r²SCAN's orbitals, in the DFT code, 2 runs (97 atoms): 1,951 to 3,759 s each on 60 vCPUs (AMD EPYC, Intel Xeon).", "RPA+ single point on HSE06's orbitals, in the DFT code, 2 runs (97 atoms): 4,455 to 4,672 s each on 60 vCPUs (Intel Xeon).", "CCSD(T) within RPA+ single point on HSE06's orbitals, in the DFT code, 2 runs (97 atoms): 8,022 to 9,513 s each on 60 vCPUs (Intel Xeon)."]}